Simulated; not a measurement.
{"formula": "Sc5Si3", "space_group": "P6_3/mcm", "property": "relaxed structure and ground state", "method": {"name": "optB86b-vdW", "program": "VASP 6.6.1", "in_general": "The crystal is relaxed with density functional theory in VASP, a plane-wave PAW code, using optB86b-vdW, a nonlocal van der Waals functional, with spin. DFT starts from a learned potential's guess (PET-MAD or PET-OMat) where that lies near the starting structure, and from the starting structure too where the guess goes far. A few collinear magnetic orders are tried wherever a moment survives, and the relaxation keeps the starting symmetry unless such an order lowers it. All this is at 0 K, for perfectly ordered crystals, without zero-point energy, spin–orbit coupling or a Hubbard U. VASP gives the energies, forces and stresses, and our own optimiser moves the atoms and the cell, with the stress corrected for the finite cutoff."}, "values": {"volume_Å3_per_atom": 19.33, "density_g_per_cm3": 3.32, "formation_energy_eV_per_atom": -0.803, "band_gap_eV": 0.0, "magnetic_order": "none"}, "structure": {"cell": {"a": 7.858, "c": 5.783}, "sites": [["Sc", "4d", "1/3", "2/3", 0], ["Sc", "6g", 0.2411, 0, 0.25], ["Si", "6g", 0.605, 0, 0.25]], "relaxed_in": "optB86b-vdW", "starting_structure": "a calculated one from the Materials Project", "before_relaxation": {"space_group": "P6_3/mcm", "cell": {"a": 7.895, "c": 5.845}, "sites": [["Sc", "4d", "1/3", "2/3", 0], ["Sc", "6g", 0.2415, 0, 0.25], ["Si", "6g", 0.6053, 0, 0.25]]}}, "notes_on_the_results": {"notes": ["Relaxed Sc₅Si₃: space group P6_3/mcm, 16 atoms in the primitive cell, 19.33 Å³ per atom, 3.32 g/cm³", "Neighbours: Sc1 has 6 Si at 2.81 Å and 8 Sc (2 at 2.89 and 6 at 3.37 Å). Sc2 has 5 Si (2 at 2.71, 1 at 2.86 and 2 at 3.13 Å) and 10 Sc (2 at 3.28, 4 at 3.37 and 4 at 3.46 Å). Si has 9 Sc at 2.71 to 3.13 Å. The shortest Si–Si distance is 3.33 Å.", "Formation energy: −0.803 eV per atom, from hcp Sc (space group P6_3/mmc) and Si (space group Fd-3m).", "Magnetism: no moments. No lower state came from starting with parallel spins.", "Band gap (optB86b-vdW): none, so it is a metal. The density of states at the Fermi level, averaged over about 0.1 eV, is 0.63 per eV per atom."]}, "run_times": {"this_calculation": ["VASP, optB86b-vdW single point, 4 runs (16 atoms): from 75 s (96 k-points, light settings) to 2.5 min (175 k-points) on 32 vCPUs (AMD EPYC), summing to 7.2 min.", "The learned potential PET-OMat, finite-difference Hessian to precondition DFT's relaxation (16 atoms): 7 s on 4 vCPUs (AMD EPYC).", "VASP, optB86b-vdW relaxation (16 atoms, 80 k-points, 4 steps): 3.8 min on 32 vCPUs (AMD EPYC).", "VASP, optB86b-vdW single point with band energies (16 atoms, 175 k-points, bands at 64 k-points): 4.8 min on 32 vCPUs (AMD EPYC).", "Together these used 8.5 vCPU-hours."]}}